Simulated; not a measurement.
{"formula": "Sr2Zn3GaSn4", "space_group": "P-4m2", "property": "Mössbauer parameters", "of": {"nucleus": "119Sn"}, "method": {"name": "r²SCAN", "program": "dft", "known_error": "In our tests its isomer shifts missed 27 measured ones by 0.12 mm/s on average, and its splittings were typically a quarter off, and too large for tin(II)."}, "notes": ["The parameters are for atoms at rest. Velocities are for the γ ray of 23.87 keV. The splitting has the sign of eQVzz, for the excited level's tabulated quadrupole moment Q of −132 mb (Stone, IAEA, INDC(NDS)-0833, 2021). A site's number counts its element's sites in the structure's order.", "The isomer shift is against CaSnO₃ or SnO₂, from the density at the nucleus by a straight line that is fitted to the measured shifts of 27 sites. How well it ranks similar crystals hasn't been tested.", "Spin–orbit coupling is left out, which can move the gradients at and beside Sn. In our tests it moved some heavy elements' by next to nothing, and Bi's in Bi₂Se₃ by over half.", "The remaining notes are on the crystal's structure and ground state.", "r²SCAN puts grey tin, the reference for Sn, about 0.1 eV per atom too far below white tin, the metal (against the real difference in Mehl et al., arXiv:2010.07168). So a metal's formation energy can be about 0.1 eV too high for each Sn atom, as our fit to measured intermetallics also finds, with a wide scatter. That changes its energy above the hull only where elemental Sn is a competing phase."], "values": {"sites": {"Sn1": {"isomer_shift_mm_per_s": 2.28, "quadrupole_splitting_mm_per_s": 1.43, "Vzz_1e21_V_per_m2": -17.3, "asymmetry": 0, "Vzz_axis": "along c"}, "Sn2": {"isomer_shift_mm_per_s": 2.27, "quadrupole_splitting_mm_per_s": 1.5, "Vzz_1e21_V_per_m2": -18.1, "asymmetry": 0, "Vzz_axis": "along c"}, "Sn3": {"isomer_shift_mm_per_s": 1.79, "quadrupole_splitting_mm_per_s": -0.66, "Vzz_1e21_V_per_m2": 7.93, "asymmetry": 0.13, "Vzz_axis": "at right angles to c"}}, "mean_isomer_shift_mm_per_s": 2.04}, "structure": {"cell": {"a": 4.73, "c": 11.088}, "sites": [["Sr", "2g", 0, 0.5, 0.2452], ["Zn", "1a", 0, 0, 0], ["Zn", "2g", 0, 0.5, 0.6339], ["Ga", "1b", 0.5, 0.5, 0], ["Sn", "1c", 0.5, 0.5, 0.5], ["Sn", "1d", 0, 0, 0.5], ["Sn", "2g", 0, 0.5, 0.8696]], "relaxed_in": "r²SCAN", "starting_structure": "a calculated one from the Alexandria database"}, "ground_state": {"method": "r²SCAN", "program": "dft", "energy_above_hull_meV_per_atom": 22, "magnetic_order": "none"}, "notes_on_the_results": {"notes": ["By Löwdin's projections, Sn1's valence shell holds 1.59 s and 3.14 p electrons, of which the p orbital along the axis of Vzz holds 1.24 electrons, and the two across it 0.95 each on average; Sn2's valence shell holds 1.60 s and 3.14 p electrons, of which the p orbital along the axis of Vzz holds 1.25 electrons, and the two across it 0.95 each on average; Sn3's valence shell holds 1.37 s and 3.34 p electrons, of which the p orbital along the axis of Vzz holds 0.93 electrons, and the two across it 1.20 each on average. These counts move charge from anions to cations, so they compare only between sites with like neighbours, and to about 0.03 electron. In our tests such counts followed large changes of a gradient, but not always those of about 10%. In a few test crystals an s electron was worth about +3.6 mm/s of shift, and a p electron −0.4."]}, "run_times": {"this_property": ["r²SCAN single point with electric field gradients, 2 runs (10 atoms): 18 s (768 k-points) and 27 s (1,620 k-points) on 16 vCPUs (AMD EPYC).", "r²SCAN single point (10 atoms, 384 k-points): 44 s on 4 vCPUs (AMD EPYC).", "Together these used 15 vCPU-minutes."]}}